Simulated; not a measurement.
{"formula": "AcMgOsO6", "space_group": "P312", "property": "altermagnetism and spin splitting", "method": {"name": "r²SCAN", "program": "dft", "known_error": "Its classing of a given order agreed with a second analysis for all 137 antiferromagnets in our tests, so it is as sure as the calculated order and structure."}, "notes": ["These values belong to the calculated collinear order, which may well not be the real one, and another order would have others.", "The values leave out spin–orbit coupling.", "The remaining notes are on the crystal's structure and ground state.", "The magnetic orders were compared without spin–orbit coupling, which is strong on Os, and can change which is lowest.", "r²SCAN can choose the wrong magnetic order, or give one to a crystal that really has none."], "caution": "The crystal's structure or ground state is in some doubt; see the notes after the results.", "values": {"is_altermagnet": false, "largest_spin_moment_within_a_sphere_μB": 0.43}, "structure": {"cell": {"a": 5.234, "c": 5.278}, "sites": [["Mg", "1a", 0, 0, 0], ["Ac", "1d", "1/3", "2/3", 0.5], ["Os", "1e", "2/3", "1/3", 0], ["O", "6l", 0.357, 0.0562, 0.7961]], "relaxed_in": "r²SCAN", "starting_structure": "a calculated one from the Alexandria database"}, "ground_state": {"method": "r²SCAN", "program": "dft", "energy_above_hull_meV_per_atom": 9, "magnetic_order": "antiferromagnetic", "kind_of_order_is_decided_in_this_method": false}, "notes_on_the_results": {"notes": ["In the calculated order, spins are parallel out to 5.23 Å, and opposed in all of the Os–Os pairs at 5.28 Å and in all at 7.43 Å. The real crystal's pattern can be another.", "It isn't an altermagnet, since a translation takes one spin's atoms to the other's, which makes the two spins' bands the same at every k-point. None of the orders that were searched is one.", "The remaining notes are on the crystal's structure and ground state.", "The magnetic order is undecided, since the lowest states are too close to rank with confidence.", "The Os ions lie on a symmetry axis and, by a rough count from the net moment, may have their d level partly filled. Uniform strains that split it led to no clearly lower state, but no run started from a Jahn–Teller distortion that alternates from ion to ion. So r²SCAN could have missed a gap that needs such a distortion, or an order of the orbitals or charges.", "Without a U, the gap in r²SCAN of a compound with moments on an open d shell can be several times too narrow."]}}